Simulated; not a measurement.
{"formula": "SrRhCu3", "space_group": "Cmcm", "property": "magnetocrystalline anisotropy and orbital moments", "method": {"name": "r²SCAN with spin–orbit coupling, in the projected form, by second variation, summed by tetrahedra, without the spins' canting", "program": "dft", "known_error": "On 20 ferromagnetic metals in our tests, given their measured structures and orders, it had the measured easy direction for 16 and the anisotropy constant within a factor of two for 10, but another order can reverse its sign. r²SCAN has no unique form for spins that can tilt. On 60 random magnets with small cells, in the DFT code but with smearing, older PAW data and coarser k-meshes, the spin–orbit part in its multicollinear form, which we trust less, differed from the projected form's by a median of 21%, and had the other sign for 6."}, "notes": ["The anisotropy is for 0 K, and includes the dipolar energy. We haven't tested the orbital moments against measurements."], "caution": "The crystal's structure or ground state is in some doubt; see the notes after the results.", "structure": {"cell": {"a": 5.665, "b": 11.975, "c": 5.02}, "sites": [["Sr", "4c", 0, 0.3977, 0.25], ["Rh", "4a", 0, 0, 0], ["Cu", "4c", 0, 0.8089, 0.25], ["Cu", "8g", 0.2147, 0.1583, 0.25]], "relaxed_in": "r²SCAN", "starting_structure": "a calculated one from the Alexandria database"}, "values": {"anisotropy_constant_MJ_per_m3": 0.089, "anisotropy_energy_meV_per_magnetic_atom": 0.047, "easy_axis": "a", "hard_axis": "c", "direction_is_clear_of_the_k_point_error": true, "orbital_moments_μB": {"spins along a": {"Rh": 0.043}, "spins along b": {"Rh": 0.045}}}, "ground_state": {"method": "r²SCAN", "program": "dft", "energy_above_hull_meV_per_atom": 138, "magnetic_order": "antiferromagnetic"}, "notes_on_the_results": {"notes": ["In the calculated order, spins are parallel out to 6.20 Å, and opposed in all of the Rh–Rh pairs at 6.62 Å and in all at 7.08 Å. The real crystal's pattern can be another.", "Spin–orbit coupling is added to the collinear state by second variation. In r²SCAN the spin moments within atomic spheres are Rh ±0.46 μB.", "The easiest direction is a. Spins along b cost 0.047 meV per magnetic atom more, and along c, the hardest, 1.970. The barrier between the first two is K = 0.089 MJ/m³, to within about 0.035 from the k-points and how they are summed.", "In meV per magnetic atom, the energy along b less that along a is made of +0.0308 from spin–orbit coupling in second variation with smearing, +0.0159 from removing the smearing and +0.0006 from the dipolar fields between the atoms (without a sample's shape). Half the change in each element's spin–orbit energy is Sr +0.0007, Rh +0.0241, Cu +0.0015. That splits what two elements cause together equally between them, and would add up to the first part if second order were exact. The shares leave out what removing the smearing adds, so they are at best a rough guide to which element causes the anisotropy.", "Orbital moments are means over a site's atoms, projected on orthogonalised (Löwdin) atomic orbitals, in second variation, and positive where parallel to the atom's spin.", "The dipolar part is summed over the spin density of the run without spin–orbit coupling. It leaves out each atom's field on itself, taking an atom to be all the points that lie nearest to it. With touching spheres as the atoms, it would be +0.000 meV per magnetic atom, in place of +0.001.", "In its projected form, r²SCAN sees the spin density only along the direction that is being tested, so a tilt of the spins away from that direction has no exchange field. Symmetry lets the spins cant when they lie along some of these directions. The projected form leaves out the energy of that canting, which can exceed the whole anisotropy, and reverse its sign.", "The finest k-mesh has 960 points. The directions' energies are summed on it by tetrahedra, which have no smearing but converge more slowly with the k-mesh. The density, the spin and orbital moments and the elements' shares have a Gaussian smearing of 0.1 eV. The PAW data and the cutoff, of 495 eV, are the defaults of the DFT code.", "The remaining notes are on the crystal's structure and ground state.", "DFT often gives a metal weak moments that the real one lacks, so this one's may not be real.", "The ground state leaves out spin–orbit coupling, which is strong on Rh, and can change or remove the moments, and with them the order and any gap."]}, "run_times": {"this_property": ["r²SCAN single point (20 atoms, 120 k-points, spin-polarised): 20 s on 8 vCPUs (Intel Xeon).", "NumPy and SciPy, dipolar sum over the spin density: 7 s on 8 vCPUs (Intel Xeon).", "r²SCAN single point with force-theorem magnetic anisotropy, continued from the converged state (20 atoms, 120 k-points, 960-point k-mesh for the non-self-consistent bands, spin-polarised): 6.9 min on 8 vCPUs (Intel Xeon).", "Together these used 59 vCPU-minutes."]}}